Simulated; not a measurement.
{"formula": "Rb10O3Br4", "space_group": "I4/mmm", "property": "orbital make-up of the electronic states", "method": {"name": "r²SCAN+rVV10, with Löwdin's projections of the states", "program": "our DFT code", "known_error": "In our tests on 61 crystals, our DFT code and VASP agreed within 0.05 eV on a centre and 1 point on a share nine times in ten, but another choice of orbitals often changes a share by 10 to 60% of itself, and typically moves a centre by 0.1 eV, or by 0.3 for an early metal's d and 0.7 for a metal's p."}, "notes": ["Our DFT code projects the states on free atoms' orbitals, made orthogonal by Löwdin's method, and our own script averages over energy, so counts and shares are approximate.", "A shell's centre is the mean energy of the middle 80% of its filled states, over all its element's atoms, and its marks are the means around their 10% and 90% points. Its count includes its share of the bonds, so a formally empty shell has one too.", "What a shell has below the lowest energy that is counted, as in the 2s bands of N, O and F, is left out, so its count can be short.", "Energies are from the valence-band top, and states are counted down to −12 eV, or −17 for Rb 4p. A shell may have gaps between its marks, so its centre is a mean and needn't be a level. Weight in a distant band can pull a mark far out, and the centre too.", "The shares of the highest filled and the lowest empty state are means over any states that are degenerate with them. Those within 0.3 eV can differ, since a flatter band nearby can outweigh that state.", "These states are calculated without spin–orbit coupling, which would split Br 4p and Rb 4p."], "caution": "Some of these results are doubtful; see the notes after them.", "structure": {"cell": {"a": 5.411, "c": 38.61}, "sites": [["Rb", "4c", 0, 0.5, 0], ["Rb", "4e", 0, 0, 0.0703], ["Rb", "4e", 0, 0, 0.2094], ["Rb", "8g", 0, 0.5, 0.1384], ["O", "2a", 0, 0, 0], ["O", "4e", 0, 0, 0.1416], ["Br", "4e", 0, 0, 0.2999], ["Br", "4e", 0, 0, 0.4315]], "relaxed_in": "r²SCAN+rVV10", "starting_structure": "a calculated one from the Alexandria database"}, "values": {"filled_shells": {"Rb 4p": {"electrons_per_atom": 6.0, "centre_eV": -11.84, "lower_mark_eV": -12.3, "upper_mark_eV": -11.2}, "O 2p": {"electrons_per_atom": 5.4, "centre_eV": -0.6, "lower_mark_eV": -1.0, "upper_mark_eV": -0.2}, "Br 4p": {"electrons_per_atom": 5.7, "centre_eV": -4.25, "lower_mark_eV": -4.5, "upper_mark_eV": -4.0}}, "shares_within_0.3_eV_of_the_valence_band_top_percent": {"O 2p": 92, "the rest": 8}, "shares_within_0.3_eV_of_the_conduction_band_bottom_percent": {"O 2p": 2, "Br 4p": 1, "the rest": 96}, "shares_of_the_highest_filled_state_percent": {"O 2p": 94, "the rest": 6}, "shares_of_the_lowest_empty_state_percent": {"the rest": 100}}, "ground_state": {"method": "r²SCAN+rVV10", "program": "our DFT code", "energy_above_hull_meV_per_atom": 19, "magnetic_order": "none"}, "notes_on_the_results": {"notes": ["The highest energy at which Rb 4p holds most of the states is −10.97 eV, and the next band begins 6.30 eV above that.", "The rest of the states lies in shells that aren't named, such as most elements' outer s, or in no orbital, as between the atoms. At the conduction-band bottom it is so large that the named shells are a poor description. Most metals' empty p shells aren't projected on, so their neighbours' counts and shares take in part of that weight.", "The remaining notes are on the crystal's structure and ground state.", "At its size, the gap in r²SCAN+rVV10 is typically 20 to 40% too narrow, by our tests, and can be under half the real one."]}, "run_times": {"this_property": ["Our DFT code, r²SCAN+rVV10 single point with density of states (17 atoms, 6×6×6 k-mesh, 11×11×11 k-mesh for the density of states): 2.5 min on 16 vCPUs (Intel Xeon)."]}}